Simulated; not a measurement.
{"step": "Si3H8* → SiH3SiHSiH3* + H*", "covered_by": "I*, 7 in the cell, or 5.6 a nm²", "face": "tetragonal MoSi₂(112)", "about": "Part of a network of reactions for the thermal atomic layer deposition of MoSi2 on itself. The slab was cut from the crystal at rev-vdW-DF2's lattice (a = 3.215, c = 7.867 Å), and is 8.3 Å thick, with its lowest 57% of atoms held and Si outermost. In rev-vdW-DF2 it had the lowest surface energy of 19 endings of 9 low-index faces that aren't polar, each in its smallest cell, at chemical potentials midway between those of the film's equilibria with its two neighbouring solids. In rev-vdW-DF2's tests of this slab with Cl, CO and an adatom, a finer k-mesh than the energies' moved an energy of adsorption by up to 0.02 eV (1.8%), a wider cell (where the site was the same) by 0.03 eV (2.3%), and more held layers by 0.09 eV (7.4%), where the percentages are of those energies' mean size. Its outer atoms shift off their symmetric places, in patterns that lie within 0.02 eV a cell of one another. The film is taken to be this form of the crystal, though it may grow in another, or be amorphous.", "method": "Plane-wave PAW DFT in our DFT code. rev-vdW-DF2 made the structures and vibrations, from starts that learned potentials proposed, and r²SCAN+rVV10, optB88-vdW and RPBE are single points on those structures. optB88-vdW is close kin to rev-vdW-DF2, so their agreement shows little. RPBE has no dispersion, so it binds large fragments too weakly, to the slab and to each other. A star marks what is adsorbed. Energies are electronic, with no zero-point energy unless they say so. PET-MAD ran with D3 dispersion. The slab is Mo24Si60, with its lowest 48 atoms held, in a cell of 1.24 nm² by 27.5 Å, with a dipole correction. Its k-mesh is 2×2 shifted for structures and 3×3 for energies, which are extrapolated from a Gaussian smearing of 0.2 eV. Each energy had a search for lower electronic states. rev-vdW-DF2's also tested for a magnet, and the other methods have spin only where it found one. In a bond or a structure the slab's atoms are marked (s) and the layer's (l), and z is from the slab's highest atom under the layer alone. Atoms count as bonded within 1.22 times the sum of their covalent radii plus 0.1 Å, and hollows of different stacking aren't told apart. Wavenumbers are with the slab held still, so by the reduced mass the stretch of a bond to one of its atoms is too low, by up to about half where that atom is much the lighter. The layer is held still too, so the stretch of a heavy atom's bond to one of its light atoms can be several times too low. The layer's copies are spectators, and whatever the equation names is added to them. Every structure has that same count, which stay whole on the slab but are arranged anew, and its energy is taken against the layer alone, as its own search arranged it, which needn't be the lowest way. What is added can squeeze the spectators into the rest of a small cell, which can cost more than on a wide face at this coverage. Only a metal atom that is added, bare or in a complex, may bond to spectators, and not if one of its ligands is their like. Any other bond to one counts as another species, and so as another step. Whether such a layer would form, or last at a process's temperature, isn't tested here. Each reactant and product is at its lowest found, in a cell of its own with the whole layer. But Si3H8* was sought by landing the free molecule, so a lower form may lie behind a barrier. A path may pass through such a form, and the values still count from the given one.", "the_layer_alone_in_rev-vdW-DF2": {"copies_by_their_bonds": {"I to 1 Si": 6, "I to 1 Mo and 2 Si": 1}, "it_rebuilds_the_face": "It moves atoms of the slab by up to about 1.0 Å."}, "search": "The learned potential PET-MAD began 18 scans and 40 guesses with the bonds half made, tried tops in 112 further arrangements of the spectators, and refined the lowest. Another search began from a low pose of Si3H8* that DFT had relaxed. DFT tried only the lowest few paths, and a lower one may exist. Moves between sites, of the spectators too, are taken to be faster than the step.", "known_errors": ["Against 15 barriers of small molecules on Ru, Rh, Ir and NiAl, derived from measurements (three are those of functionals that match molecular beams, one of them RPBE), the mean absolute error was 0.41 eV (46% of the mean size) in rev-vdW-DF2, 0.50 (55%) in r²SCAN+rVV10, 0.35 (39%) in optB88-vdW and 0.16 (18%) in RPBE. On average rev-vdW-DF2 put the 7 from the gas 0.56 eV (77%) too low, the 5 splittings on the surface 0.29 eV (31%) too low and the 3 recombinations 0.28 eV (22%) too high. In rev-vdW-DF2, 29 differences between them of over 0.2 eV (0.87 on average) were 58% off, and 86% had the right sign. So rev-vdW-DF2 missed our pass mark (0.2 eV and 25%, with differences under 50% off and 85% right in sign). RPBE met it. Trends between faces are barely tested. No measured case had a halogen, a precursor or a large ligand, or was on Mo or a silicide.", "That check is of clean faces. Among spectators only two values were checked, water's binding among O on Ru and CO's barrier to burning among O on Rh (with 0.44 of a layer, against the measured 0.5), and the mean absolute error was 0.18 eV (20% of the mean size) in rev-vdW-DF2, 0.33 (37%) in r²SCAN+rVV10, 0.18 (21%) in optB88-vdW and 0.27 (30%) in RPBE. These are too few for a pass.", "A lower arrangement may exist. A fragment that is no step's reactant has seldom had such a start.", "Of 161 random states and tops on covered faces, a search twice as long from another seed found one lower by over 0.1 eV for 29 (18%), by 1.12 eV at most, and only a higher one for 25. It found one for 1 of the 2 that had none.", "In 14 random cases with no spin in the narrower cells, VASP's r²SCAN+rVV10 gave the saddles' heights over their two ends within 0.008 eV of this program's on average (1.0% of their mean size), and 0.04 eV at worst."], "outcome": "The top is a saddle that was converged on DFT's forces, with a negative curvature along its mode. DFT relaxations from its two sides gave the structures before and after it. Those could stop at 0.05 eV/Å, so either may be a shelf and no true minimum.", "top_above_the_reactants_eV": {"covered": {"rev-vdW-DF2": 1.24, "r²SCAN+rVV10": 1.28, "optB88-vdW": 1.36, "RPBE": 2.22, "range": "0.98 eV, 64% of their mean size (0.12 eV without RPBE)"}, "clean": {"rev-vdW-DF2": 0.38, "r²SCAN+rVV10": 0.33, "optB88-vdW": 0.46, "RPBE": 0.43}}, "top_above_the_free_molecule_eV": {"covered": {"rev-vdW-DF2": 0.8, "r²SCAN+rVV10": 0.82, "optB88-vdW": 0.76, "RPBE": 2.67, "range": "1.91 eV, 151% of their mean size (0.06 eV without RPBE)", "signs": "agree"}, "clean": {"rev-vdW-DF2": -0.16, "r²SCAN+rVV10": -0.19, "optB88-vdW": -0.18, "RPBE": 0.7}}, "top_above_the_products_eV": {"covered": {"rev-vdW-DF2": 1.24, "r²SCAN+rVV10": 1.41, "optB88-vdW": 1.22, "RPBE": 1.29, "range": "0.19 eV, 15% of their mean size (0.19 eV without RPBE)"}, "clean": {"rev-vdW-DF2": 1.6, "r²SCAN+rVV10": 1.71, "optB88-vdW": 1.67, "RPBE": 1.65}}, "reaction_energy_eV": {"covered": {"rev-vdW-DF2": 0.0, "r²SCAN+rVV10": -0.14, "optB88-vdW": 0.14, "RPBE": 0.94, "range": "1.08 eV, 354% of their mean size (0.28 eV without RPBE)", "signs": "differ"}, "clean": {"rev-vdW-DF2": -1.22, "r²SCAN+rVV10": -1.37, "optB88-vdW": -1.2, "RPBE": -1.22}}, "rise_of_the_top_from_the_clean_face_eV": {"rev-vdW-DF2": 0.97, "r²SCAN+rVV10": 1.01, "optB88-vdW": 0.94, "RPBE": 1.97, "range": "1.03 eV, 84% of their mean size (0.07 eV without RPBE)", "signs": "agree"}, "rates": {"about": "By transition-state theory, at kT/h over the highest in free energy of the top and the two sides, with no tunnelling, diffusion or count of equivalent paths. Where two fragments meet, a constant is per site, and is to be multiplied by both coverages. The adsorbate's atoms vibrate harmonically on a rigid slab, with imaginary modes and those under 50 cm⁻¹ raised to that, which understates the entropy of what is loosely bound. They leave out the layer's own vibrations and the entropy of its arrangements.", "°C": [200, 300, 400], "forward": {"rev-vdW-DF2_zero_point_change_to_the_top_eV": -0.11, "rev-vdW-DF2_prefactor_over_the_top_at_300_°C_per_s": "4.4e+11", "log10_rate_constant_per_s": {"rev-vdW-DF2": [-0.4, 1.8, 3.3], "r²SCAN+rVV10": [-0.8, 1.4, 3.0], "optB88-vdW": [-1.7, 0.7, 2.4], "RPBE": [-10.9, -6.9, -4.1], "range": [10.5, 8.7, 7.4], "range_without_RPBE": [1.3, 1.1, 0.9]}}, "backward": {"rev-vdW-DF2_zero_point_change_to_the_top_eV": -0.09, "rev-vdW-DF2_prefactor_over_the_top_at_300_°C_per_s": "9.3e+12", "log10_rate_constant_per_s": {"rev-vdW-DF2": [0.7, 2.9, 4.4], "r²SCAN+rVV10": [-1.2, 1.3, 3.1], "optB88-vdW": [0.9, 3.1, 4.6], "RPBE": [0.2, 2.5, 4.1], "range": [2.1, 1.8, 1.5], "range_without_RPBE": [2.1, 1.8, 1.5]}}, "from_the_gas": {"about": "Of an ideal gas that is trapped at every collision, and then either leaves or takes this step, on 15 sites a nm². It assumes a free way to where the path begins, which may be a ready hole in the layer, so the real chance may be orders of magnitude lower.", "collisions_per_site_and_s_at_10_Pa": [8400.0, 7600.0, 7000.0], "log10_chance_per_collision_if_the_way_in_is_free": {"rev-vdW-DF2": [-13.4, -11.9, -10.8], "r²SCAN+rVV10": [-13.6, -12.0, -10.9], "optB88-vdW": [-13.0, -11.5, -10.5], "RPBE": [-33.3, -28.3, -24.8], "range": [20.3, 16.8, 14.3], "range_without_RPBE": [0.6, 0.5, 0.4]}}}, "in_rev-vdW-DF2": {"apart": {"Si3H8*": "it lies clear of the slab", "H*": "H to 1 Mo and 1 Si", "SiH3SiHSiH3*": "Si to 1 Si"}, "along_the_path": {"before": {"eV_against_the_top_on_the_structures_mesh": -0.91, "parting_Si5–H6_Å": 1.5, "bonded": "no bond to the slab"}, "top": {"eV_against_the_top_on_the_structures_mesh": 0.0, "parting_Si5–H6_Å": 1.95, "bonded": "Si to 1 Si; H to 1 Si"}, "after": {"eV_against_the_top_on_the_structures_mesh": -0.39, "parting_Si5–H6_Å": 3.11, "bonded": "Si to 1 Si; H to 1 Si"}}, "at_the_top": {"bonds_to_the_slab_Å": {"Si5–Si(s)": [2.54], "H6–Si(s)": [1.72]}, "own_bonds_Å": {"Si1–H2": 1.5, "Si1–H3": 1.5, "Si1–H4": 1.5, "Si1–Si5": 2.38, "Si5–H7": 1.5, "Si5–Si8": 2.37, "Si8–H9": 1.5, "Si8–H10": 1.49, "Si8–H11": 1.5}, "bader_charge_e": -0.28, "bader_charges_e": {"Si1": 1.91, "Si5": 0.76, "Si8": 1.97}, "work_function_eV": {"the_layer_alone": 5.22, "with_it": 5.05}, "wavenumbers_cm-1": "450i 72 76 95 122 140 148 161 197 213 380 394 438 474 484 520 599 689 735 818 839 882 893 901 909 915 2079 2088 2108 2125 2140 2144 2173", "to_the_nearest_spectators_Å": ["H7–I(l) 2.86", "Si5–I(l) 3.44", "Si1–I(l) 3.81"], "structure_Å": "Si1 0.00 0.00 2.96; H2 -0.51 -0.75 1.76; H3 -1.17 0.36 3.83; H4 0.91 -0.91 3.72; Si5 1.14 1.99 2.31; H6 2.44 2.50 0.95; H7 0.24 3.14 2.67; Si8 2.60 2.01 4.17; H9 3.41 0.76 4.26; H10 3.48 3.20 4.37; H11 1.59 1.98 5.29; Si(s) 0.17 2.02 -0.04; Si(s) 3.00 2.94 -0.62; I(l) -1.06 5.65 2.22; I(l) 3.51 -0.29 1.30; I(l) -2.58 2.02 1.02"}}, "notes": ["In RPBE the reactant lies above the free molecule at this structure, so barriers and rates from that state mean little there."], "notes_on_the_results": {"doubts": ["Si3H8*, with the layer, moves an atom of the slab by about 1.0 Å, so it doesn't simply lie on the face as that was cut.", "H*, with the layer, moves an atom of the slab by about 0.96 Å, so it doesn't simply lie on the face as that was cut.", "SiH3SiHSiH3*, with the layer, moves an atom of the slab by about 0.85 Å, so it doesn't simply lie on the face as that was cut.", "The top, with the layer, moves an atom of the slab by about 0.92 Å, so it doesn't simply lie on the face as that was cut."]}, "run_times": ["a search for a fragment's layers with the learned potential PET-MAD (102 atoms): 2,400 s on 16 vCPUs (AMD EPYC).", "anneals by molecular dynamics, and relaxations with a learned potential, and not DFT (91 atoms): 99 s on one shared H100.", "relaxations with a learned potential, and not DFT (91 atoms): 2 s on one shared H100.", "rev-vdW-DF2 relaxation of a slab in our DFT code, 5 runs (91 atoms): 79 to 114 s each on 16 vCPUs (AMD EPYC).", "rev-vdW-DF2 single point on a slab in our DFT code, with a search for lower electronic states, 4 runs (91 to 102 atoms): 32 to 933 s each on 16 vCPUs (AMD EPYC, Intel Xeon).", "a search for a fragment's poses with the learned potential PET-MAD (95 atoms): 628 s on 16 vCPUs (AMD EPYC).", "a search for a step's saddles with the learned potential PET-MAD, 3 runs (95 to 102 atoms): 1,025 to 2,690 s each on 16 vCPUs (AMD EPYC, Intel Xeon).", "a search for a fragment's poses among spectators with the learned potential PET-MAD (102 atoms): 953 s on 16 vCPUs (Intel Xeon).", "rev-vdW-DF2 search for a saddle and its ends in our DFT code, with the learned potential PET-MAD choosing the steps, 2 runs (102 atoms): 679 to 1,199 s each on 16 vCPUs (Intel Xeon).", "r²SCAN+rVV10 single point on a slab in our DFT code, with a search for lower electronic states, 2 runs (91 to 102 atoms): 152 to 217 s each on 16 vCPUs (AMD EPYC, Intel Xeon).", "optB88-vdW single point on a slab in our DFT code, with a search for lower electronic states, 2 runs (91 to 102 atoms): 47 to 70 s each on 16 vCPUs (AMD EPYC).", "RPBE single point on a slab in our DFT code, with a search for lower electronic states, 2 runs (91 to 102 atoms): 114 to 124 s each on 16 vCPUs (Intel Xeon).", "rev-vdW-DF2 force constants of an adsorbate by finite differences in our DFT code, 2 runs (102 atoms): 417 to 709 s each on 16 vCPUs (AMD EPYC, Intel Xeon)."]}